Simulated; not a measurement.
{"formula": "Cs2SnI5Br", "space_group": "I4mm", "property": "band gap", "method": {"name": "HSE06, without phonons or spin–orbit coupling, but for the values that name the coupling", "program": "dft", "known_error": "In our tests on 31 oxides and halides of Zn, Cd, Ga, In, Ge, Sn or Sb, HSE06's gap was nearly always narrower than the measured one, by 0.55 eV on average."}, "notes": ["The change that spin–orbit coupling makes to the gap is from HSE06 made self-consistent with it."], "values": {"band_gap_eV": 0.88, "gap_type": "direct", "valence_top_at": "Γ", "conduction_bottom_at": "Γ", "least_direct_gap_eV": 0.88, "band_gap_with_spin_orbit_eV": 0.75, "least_direct_gap_with_spin_orbit_eV": 0.75}, "measured": ["Measured on Cs2SnI5Br (alloy, Fm-3m): band gap 1.38 eV (film, optical absorption edge).", "Measured on Cs2SnI5Br (alloy, Fm-3m): optical gap 1.38 eV (film, UV-vis-NIR absorption edge)."], "structure": {"cell": {"a": 8.16, "c": 11.427}, "sites": [["Cs", "4b", 0, 0.5, 0], ["Sn", "2a", 0, 0, 0.2482], ["I", "2a", 0, 0, 0.4995], ["I", "8c", 0.2485, 0.2485, 0.2492], ["Br", "2a", 0, 0, 0.0166]], "relaxed_in": "r²SCAN+rVV10", "starting_structure": "a calculated one from the Alexandria database"}, "ground_state": {"method": "r²SCAN+rVV10", "program": "dft", "energy_above_hull_meV_per_atom": 6, "band_gap_eV": 0.36, "band_gap_with_spin_orbit_eV": 0.28, "magnetic_order": "none"}, "notes_on_the_results": {"notes": ["The coupling changes the ground state's gap by at most a third, and on average narrows its direct gaps by under a third of the least one, so the bands are taken not to be inverted by it."]}, "run_times": {"this_property": ["HSE06 single point with band energies, 3 runs (9 atoms): from 12 s (16 k-points, bands at 2 k-points) to 77 s (75 k-points, bands at 4 k-points) on 16 vCPUs, summing to 2.1 min.", "HSE06+SOC single point (9 atoms, 3×3×3 k-mesh): 2.5 min on 16 vCPUs (Intel Xeon).", "HSE06+SOC single point with band energies (9 atoms, 3×3×3 k-mesh, bands at 3 k-points): 2.3 min on 32 vCPUs (Intel Xeon).", "Together these used 2.5 vCPU-hours."]}}